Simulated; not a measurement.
{"formula": "K2PdSe2", "space_group": "Immm", "property": "lattice thermal conductivity", "of": {"temperature_K": 300}, "method": {"name": "the phonons' Boltzmann equation with three-phonon, four-phonon and isotope scattering, and wave-like tunnelling between branches, on forces from r²SCAN+rVV10", "program": "The DFT code, phono3py 4.13 and FourPhonon 1.3, with our own scripts for the force constants", "known_error": "In our test of r²SCAN near 300 K on 44 crystals that are bonded in three dimensions, it lay typically 13% above single crystals' measured values and 50% above polycrystals', and one in ten was off by a factor of 2."}, "notes": ["The crystal is taken as perfectly ordered, and any mixing of its elements on one kind of site, as in a solid solution, would usually lower the conductivity, and greatly if their masses differ widely.", "The conductivity is a mean over directions, for the perfect lattice as it is at 0 K, whether or not that survives to this temperature.", "The force constants were fitted to the forces in 138 randomly displaced supercells, with Born charges found by perturbation theory with r²SCAN.", "The strongest bonds set the cubic forces' share, which says little of a loosely held atom.", "The carriers' medians are weighted by the heat that each mode carries, and that of the free path needn't be the product of the other two. These medians follow whichever modes still carry the heat, so more scattering can raise them.", "The carriers' speed along a direction is only its part that way, and the figures that name no direction are of the mean.", "Branches are counted from the lowest at each wavevector.", "The phonons' mesh has 2,926 wavevectors, and a listed mode's share of the heat is that of all its equivalent wavevectors together. The modes nearest Γ also stand for the longer waves that the mesh misses, so their shares, and those of the lowest frequencies, depend on the mesh.", "Tunnelling between branches is in the conductivity, and is left out of the shares of the heat and of the medians.", "Wavevectors q are in the reciprocal axes of the conventional cell."], "caution": "The crystal's structure or ground state is in some doubt; see the notes after the results.", "values": {"conductivity_W_per_m_K": 2.9, "conductivity_by_axis_W_per_m_K": {"a": 5.1, "b": 1.7, "c": 1.7}, "isotopically_pure_conductivity_W_per_m_K": 2.9, "conductivity_in_100_nm_grains_W_per_m_K": 2.1, "conductivity_by_axis_within_one_100_nm_grain_W_per_m_K": {"a": 3.9, "b": 1.3, "c": 1.1}, "frequency_below_which_heat_is_carried_in_100_nm_grains_cm-1": {"50%": 59, "90%": 119}, "percent_of_heat_by_the_lowest_three_branches_in_100_nm_grains": 70, "lattice_thermal_diffusivity_mm2_per_s": 1.9, "isochoric_heat_capacity_MJ_per_m3_K": 1.51, "heat_carriers": {"median_free_path_nm": 19, "median_speed_km_per_s": 2.1, "median_lifetime_ps": 8.0, "percent_of_heat_capacity_that_carries_half_the_heat": 1.9}, "heat_carriers_along_the_best_direction": {"median_speed_km_per_s": 2.1, "median_lifetime_ps": 7.0, "percent_of_heat_capacity_that_carries_half_the_heat": 1.6}, "heat_carriers_along_the_worst_direction": {"median_speed_km_per_s": 1.5, "median_lifetime_ps": 13, "percent_of_heat_capacity_that_carries_half_the_heat": 0.41}, "frequency_below_which_heat_is_carried_cm-1": {"50%": 49, "90%": 111}, "percent_of_heat_by_frequency_cm-1": {"0 to 20": 13, "20 to 40": 26, "40 to 60": 22, "60 to 80": 15, "80 to 100": 9, "100 to 120": 8, "120 to 140": 4, "over 140": 3}, "percent_of_heat_by_branch": {"1": 20, "2": 28, "3": 29, "4": 5, "5": 4, "6": 4, "7 to 15": 10}, "modes_that_carry_the_most_heat": [{"branch": 3, "at": "q = (1/19, 0, 0)", "equivalent_wavevectors": 2, "frequency_cm-1": 22, "speed_km_per_s": 4.7, "lifetime_ps": 100, "percent_of_heat": 3.3}, {"branch": 3, "at": "q = (1/19, 0, 1/7)", "equivalent_wavevectors": 4, "frequency_cm-1": 24, "speed_km_per_s": 4.0, "lifetime_ps": 49, "percent_of_heat": 2.1}, {"branch": 3, "at": "q = (0, 1/11, 0)", "equivalent_wavevectors": 2, "frequency_cm-1": 15, "speed_km_per_s": 3.5, "lifetime_ps": 110, "percent_of_heat": 1.7}, {"branch": 2, "at": "q = (0, 1/11, 1/7)", "equivalent_wavevectors": 4, "frequency_cm-1": 14, "speed_km_per_s": 2.1, "lifetime_ps": 150, "percent_of_heat": 1.6}, {"branch": 3, "at": "q = (0, 0, 1/7)", "equivalent_wavevectors": 2, "frequency_cm-1": 18, "speed_km_per_s": 3.5, "lifetime_ps": 72, "percent_of_heat": 1.4}, {"branch": 2, "at": "q = (1/19, 0, 1/7)", "equivalent_wavevectors": 4, "frequency_cm-1": 17, "speed_km_per_s": 2.6, "lifetime_ps": 69, "percent_of_heat": 1.2}, {"branch": 2, "at": "q = (1/19, 0, 2/7)", "equivalent_wavevectors": 4, "frequency_cm-1": 24, "speed_km_per_s": 3.4, "lifetime_ps": 52, "percent_of_heat": 1.2}, {"branch": 2, "at": "q = (1/19, 1/11, 0)", "equivalent_wavevectors": 4, "frequency_cm-1": 14, "speed_km_per_s": 2.2, "lifetime_ps": 98, "percent_of_heat": 1.1}], "heat_capacity_weighted_anharmonic_linewidth_percent_of_frequency": 2.2, "cubic_forces_at_classical_thermal_displacements_percent_of_harmonic": 22, "four_phonon_percent_of_heat_carrying_phonons_scattering": 11, "tunnelling_percent_of_conductivity": 3}, "structure": {"cell": {"a": 3.752, "b": 7.364, "c": 9.572}, "sites": [["K", "4i", 0, 0, 0.3033], ["Pd", "2b", 0, 0.5, 0.5], ["Se", "4g", 0, 0.2227, 0]], "relaxed_in": "r²SCAN+rVV10", "starting_structure": "a calculated one from the Materials Project"}, "ground_state": {"method": "r²SCAN+rVV10", "program": "dft", "energy_above_hull_meV_per_atom": 0, "magnetic_order": "none"}, "notes_on_the_results": {"notes": ["The conductivity would be 14% higher without four-phonon scattering, and 1% lower in the relaxation-time approximation.", "Our own correction for the longest sound waves, which phono3py's mesh samples poorly, gives 8% of the conductivity.", "The grains' walls are taken to scatter every phonon. The conductivity in grains includes 0.08 W/(m K) of tunnelling, which was calculated again with the walls' scattering added to the modes' widths. The values by axis within one grain include tunnelling.", "By the fitted force constants, the lowest optical mode at Γ is 66 cm⁻¹, with 79% of its kinetic energy on Se and 21% on K; and the lowest mode of the waves that double the cell, at the zone-boundary point q = (0, 0, 1), is 32 cm⁻¹, moving the atoms mostly along a, with 53% of its kinetic energy on Se, 33% on Pd and 15% on K. Under 40 cm⁻¹ the fit can be off by tens of cm⁻¹, and can hide a weak instability. A mode can be low because its atoms are heavy, so these shares needn't show which atom is held most loosely.", "A separate calculation of its harmonic spectrum, by frozen waves, found no imaginary mode at its own wavevectors.", "The remaining notes are on the crystal's structure and ground state.", "Learned potentials relaxed some other structures of this formula and put them higher, and DFT didn't calculate them, so one may still be lower.", "At its size, the gap in r²SCAN+rVV10 is typically 20 to 40% too narrow, by our tests, and can be under half the real one."]}, "run_times": {"this_property": ["Drawing of randomly displaced supercells: 2 s on 4 vCPUs (AMD EPYC).", "r²SCAN+rVV10 single point, 80 runs: from 8 s (30 atoms, 2×2×2 k-mesh) to 21 s (30 atoms, 3×3×3 k-mesh) on 16 vCPUs (AMD EPYC), summing to 15 min.", "r²SCAN+rVV10 single point, 62 runs: from 13 s (20 atoms, 12 k-points) to 28 s (30 atoms, 6 k-points) on 4 vCPUs (AMD EPYC), summing to 22 min.", "r²SCAN DFPT permittivity and Born charges with their ground state (5 atoms, 135 k-points, further k-points of its own for the field's response): 55 s on 4 vCPUs (AMD EPYC).", "phono3py and FourPhonon, phonon Boltzmann transport with three-phonon scattering and randomly sampled four-phonon processes, after a fit of force constants to given forces (5 atoms, 2,926 three-phonon q-points): 8.8 min on 16 vCPUs (AMD EPYC).", "Together these used 7.9 vCPU-hours."]}}